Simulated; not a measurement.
{"formula": "SiAs4Se8", "space_group": "F-43m", "property": "point defect", "of": {"defect": "Si on As's site"}, "method": {"name": "HSE06 supercell at one k-point, with the atoms held where r²SCAN+rVV10 left them after a search in PBEsol, and corrected for its size", "program": "VASP 6.6.1, with our DFT code for the band gap and the permittivities, our DFT code for the step to the valence-band top, and pydefect 0.10.1 for the correction", "known_error": "This sort of defect wasn't checked systematically, but donors' levels deeper than 0.1 eV were 0.3 eV from measured ones on average, and anion vacancies' 0.5 eV. Any check of this hybrid's levels against measurement, here or in the notes, used r²SCAN's step from the supercell's highest filled level to the valence-band top. None was repeated with the hybrid's own step, which is used here. That step is calculated in our DFT code, and is taken to be the same in VASP."}, "notes": ["Charges from +1 to −1 were calculated, in a supercell of 52 atoms whose images lie 10.9 Å apart. There, at one mean-value k-point, away from Γ, VASP relaxed nine defect structures with PBEsol, and then, with r²SCAN+rVV10, the best at each charge that the defect held. A relaxation stops, often at its first step in the second functional, once it is predicted to gain under 4 meV more in the first or 8 meV in the second, and that gain is counted. One that runs out of steps may have up to 50 meV left. The size correction (after Kumagai and Oba) uses a static permittivity of 28.", "Only the nearest neighbours are listed, so longer bonds may be left out."], "caution": "Some of these results are doubtful; see the notes after them.", "structure": {"cell": {"a": 10.911}, "sites": [["Si", "4a", 0, 0, 0], ["As", "16e", 0.3853, 0.3853, 0.3853], ["Se", "16e", 0.1207, 0.1207, 0.1207], ["Se", "16e", 0.6193, 0.6193, 0.6193]], "relaxed_in": "r²SCAN+rVV10", "starting_structure": "a calculated one from the Open Quantum Materials Database"}, "values": {"host_band_gap_eV": 1.03, "stable_charges": [1, 0, -1], "transition_levels": [{"charges": "+1/0", "above_valence_band_eV": 0.65, "below_conduction_band_eV": 0.38}, {"charges": "0/-1", "above_valence_band_eV": 0.81, "below_conduction_band_eV": 0.22}]}, "ground_state": {"method": "r²SCAN+rVV10", "program": "our DFT code", "energy_above_hull_meV_per_atom": 49, "magnetic_order": "none"}, "notes_on_the_results": {"notes": ["VASP then ran HSE06 on three of the defect's structures and on the perfect cell, with the atoms held. Those are the states that were stable in r²SCAN or might become so, and the hybrid hasn't tested any other charge. The valence-band top is the perfect cell's highest level, moved by HSE06's own step from its k-point to the true top, and the gap of 1.0 eV is HSE06's by our DFT code. The step from the perfect cell's highest filled level to the valence-band top is 0.39 eV, by two HSE06 runs in our DFT code on r²SCAN+rVV10's structures: the perfect supercell at its one k-point, and the crystal's own cell on a k-mesh. Having only one k-point shifts that level, usually downwards through the exact exchange, and counting the step from it cancels that error.", "As the Fermi level rises through the gap, the defect's charge goes from +1 to 0, then −1. (+1/0) lies 0.65 eV above the valence-band top and 0.38 eV below the conduction-band bottom. (0/−1) lies 0.81 eV above the valence-band top and 0.22 eV below the conduction-band bottom.", "Counting from the valence-band top, the study from r²SCAN+rVV10's energies, in the same gap, has (+1/0) at 0.55 eV; (0/−1) at 0.78 eV.", "At a charge of −1, it has 6 Se at 2.54 to 2.78 Å, where As had 6 Se at 2.56 to 2.89 Å. At a charge of 0, with one unpaired electron and 31% of the atoms' spin on one Si, it has 6 Se at 2.46 to 2.81 Å, where As had 6 Se at 2.56 to 2.89 Å. At a charge of +1, it has 6 Se at 2.42 to 2.76 Å, where As had 6 Se at 2.56 to 2.89 Å.", "The charge 0 is stable by only 0.08 eV, which is within this method's error, so it may not be stable at all.", "The remaining notes are on the crystal's structure and ground state.", "At its size, the gap in r²SCAN+rVV10 is typically 20 to 40% too narrow, by our tests, and can be under half the real one."]}, "run_times": {"this_property": ["Our DFT code, r²SCAN single point, 2 runs (13 atoms): 17 s (5×5×5 k-mesh) and 18 s (3×3×3 k-mesh) on 4 vCPUs (Intel Xeon Platinum 8259CL).", "Our DFT code, r²SCAN single point with band energies, 2 runs (13 atoms, 4×4×4 k-mesh): 17 s (bands at 21 k-points) and 30 s (bands at 34 k-points) on 4 vCPUs.", "Our DFT code, HSE06 single point (13 atoms, 4×4×4 k-mesh): 64 s on 16 vCPUs (AMD EPYC).", "Our DFT code, r²SCAN single point with band energies (13 atoms, 4×4×4 k-mesh, bands at 4 k-points): 14 s on 4 vCPUs (AMD EPYC).", "Our DFT code, r²SCAN DFPT Γ-point phonons, permittivity and Born charges with their ground state (13 atoms, 4×4×4 k-mesh, 6×6×6 k-mesh for the density and further k-points of its own for the field's response): 80 s on 16 vCPUs (AMD EPYC).", "pydefect, finite-size charge corrections, 10 runs: 2 to 3 s each on 4 vCPUs, summing to 23 s.", "Our DFT code, HSE06 single point of the perfect supercell for the step to the valence-band top (52 atoms, 1 k-point): 60 s on 16 vCPUs (Intel Xeon).", "Our DFT code, HSE06 single point with band edges for the step to the valence-band top (13 atoms, 80 k-points): 2.1 min on 16 vCPUs (Intel Xeon).", "Its runs, timed or not, include those on the perfect crystal, and the semilocal search for the defect's structures."]}}